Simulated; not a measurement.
{"formula": "TmAuGe", "space_group": "P6_3mc", "property": "Seebeck coefficient against doping and temperature", "of": {"carriers": "holes"}, "method": {"name": "Boltzmann equation at a constant relaxation time, on r²SCAN's bands with spin–orbit coupling", "program": "VASP 6.6.1 and BoltzTraP2 26.3.1", "known_error": "In our tests on six undoped semimetals at 300 K, it had the wrong sign in four, and missed the measured coefficients by 9 to 177 μV/K. In later tests with our DFT code on ScAs and WSi₂, whose bands overlap by over 1 eV, it had the right signs, and missed their small coefficients by up to 7 μV/K. Our only test on a doped crystal whose bands overlap by over 0.1 eV in r²SCAN was Cu₃SbSe₄, which is really a semiconductor, and there it missed measured coefficients by up to 340 μV/K."}, "notes": ["The bands are VASP's, with its own PAW files, since our DFT code can't give spin–orbit coupling with the PAW files that we made to hold 4f in the core. So their gap without the coupling can differ from the ground state's.", "BoltzTraP2 interpolated the bands from 703 k-points that symmetry leaves distinct, and misses further points near the edges by about 2 meV.", "Each mass is that of one parabolic band with as many holes and the same conductivity or Seebeck coefficient. Those are of the holes alone, and count the undoped crystal's own among them.", "The values without an axis are for grains of all orientations side by side.", "While one sign of carrier conducts, the coefficient depends on how the relaxation time changes with energy, and not on its length. The second set of values has scattering in proportion to the density of states, which in doped crystals missed measurements by more, nearly always falling short, and sometimes had the wrong sign. Among undoped semimetals it had the measured sign in CoSi, NbP, NbAs, TaAs and ScAs, but on r²SCAN's bands not in Fe₂VAl.", "Doping only moves the Fermi level in the static crystal's bands, which is crude at 10²¹ per cm³. Phonon drag and polarons are left out, and whether the crystal can be so doped or so heated isn't calculated.", "The remaining notes are on the crystal's structure and ground state.", "Tm is calculated as trivalent, with its 4f electrons held in the core, so their moment and levels are left out. Its PAW file is pslibrary's, regenerated with an added f projector that was set by agreement with VASP.", "The ground state's values with spin–orbit coupling are our DFT code's without it, plus the changes that VASP finds in r²SCAN, since our DFT code can't add it with our PAW files that hold 4f electrons in the core."], "caution": "Some of these results are doubtful; see the notes after them.", "structure": {"cell": {"a": 4.401, "c": 7.199}, "sites": [["Tm", "2a", 0, 0, 0], ["Au", "2b", "1/3", "2/3", 0.2031], ["Ge", "2b", "1/3", "2/3", 0.7941]], "relaxed_in": "r²SCAN", "starting_structure": "a calculated one from the Materials Project"}, "values": {"net_doping_per_cm3": [1e+18, 1e+19, 1e+20, 1e+21], "seebeck_coefficient_microvolt_per_K": {"300 K": [-39, -37, -17, 18], "600 K": [-38, -37, -19, 35], "900 K": [-30, -29, -15, 50]}, "seebeck_coefficient_with_scattering_by_density_of_states_microvolt_per_K": {"300 K": [104, 101, 71, -2], "600 K": [57, 56, 40, -2], "900 K": [40, 39, 31, -1]}, "seebeck_coefficient_by_axis_microvolt_per_K": {"a": {"300 K": [-36, -35, -16, 15], "600 K": [-33, -32, -15, 30], "900 K": [-24, -23, -11, 44]}, "c": {"300 K": [-51, -49, -27, 26], "600 K": [-64, -62, -36, 51], "900 K": [-57, -55, -32, 72]}}, "conductivity_over_relaxation_time_1e18_per_ohm_m_s": {"300 K": [27, 27, 25, 64], "600 K": [31, 31, 30, 64], "900 K": [37, 37, 37, 64]}, "conductivity_over_relaxation_time_by_axis_1e18_per_ohm_m_s": {"a": {"300 K": [34, 34, 32, 73], "600 K": [39, 39, 38, 73], "900 K": [45, 45, 45, 73]}, "c": {"300 K": [13, 13, 12, 45], "600 K": [16, 16, 15, 45], "900 K": [21, 21, 20, 46]}}, "undoped_seebeck_coefficient_microvolt_per_K": {"300 K": -39, "600 K": -39, "900 K": -30}, "undoped_seebeck_coefficient_with_scattering_by_density_of_states_microvolt_per_K": {"300 K": 104, "600 K": 57, "900 K": 40}, "undoped_seebeck_coefficient_by_axis_microvolt_per_K": {"a": {"300 K": -37, "600 K": -33, "900 K": -24}, "c": {"300 K": -51, "600 K": -65, "900 K": -57}}, "undoped_conductivity_over_relaxation_time_1e18_per_ohm_m_s": {"300 K": 27, "600 K": 31, "900 K": 37}, "undoped_conductivity_over_relaxation_time_by_axis_1e18_per_ohm_m_s": {"a": {"300 K": 34, "600 K": 39, "900 K": 45}, "c": {"300 K": 13, "600 K": 16, "900 K": 21}}, "undoped_carriers_of_each_sign_per_cm3": {"300 K": 1.5e+20, "600 K": 2.1e+20, "900 K": 2.8e+20}, "fermi_level_below_the_valence_band_top_eV": {"300 K": [0.42, 0.42, 0.45, 0.88], "600 K": [0.47, 0.47, 0.5, 0.88], "900 K": [0.52, 0.52, 0.55, 0.86]}, "conductivity_mass_in_electron_masses": {"300 K": [0.21, 0.21, 0.22, 0.44], "600 K": [0.24, 0.24, 0.25, 0.44], "900 K": [0.28, 0.29, 0.3, 0.44]}, "seebeck_mass_in_electron_masses": {"300 K": [0.22, 0.22, 0.22, 0.58], "600 K": [0.24, 0.24, 0.25, 0.59], "900 K": [0.29, 0.29, 0.3, 0.58]}, "highest_power_factor_over_relaxation_time_1e10_W_per_m_K2_s": {"300 K": 2.0, "600 K": 7.8, "900 K": 16}, "doping_at_that_power_factor_per_cm3": {"300 K": 1e+21, "600 K": 1e+21, "900 K": 1e+21}, "seebeck_coefficient_at_that_power_factor_microvolt_per_K": {"300 K": 18, "600 K": 35, "900 K": 50}, "overlap_of_these_bands_eV": 0.44}, "ground_state": {"method": "r²SCAN", "program": "our DFT code", "energy_above_hull_meV_per_atom": 0, "magnetic_order_without_4f_moments": "none"}, "notes_on_the_results": {"notes": ["The undoped crystal's own electrons and holes change the coefficient by 10 μV/K or more up to 10²⁰ per cm³ at 300 K, up to 10²⁰ at 600 K and up to 10²⁰ at 900 K, and the second set's often at heavier doping and lower temperature too. Those values, of which some even have their sign reversed, hang on the overlap, and on giving electrons and holes the same relaxation time. r²SCAN can close a real gap.", "The bands have an overlap of 0.44 eV, against an overlap of 0.46 eV without spin–orbit coupling. A narrow gap or an overlap can change much with the method, and these results with it. The 4f electrons of Tm are held in the core. That leaves out their moments, which would scatter the carriers, and their levels, which may lie in the gap and trap them.", "Within 0.3 eV of their top, the valence bands have maxima at a point near k = (0.02, 0.01, 0) (one valley, in one spin–orbit branch) and at Γ (one valley, 0.04 eV lower). Here k is in the reciprocal axes of the conventional cell. Valleys with a barrier of under 15 meV between them count as one. Where the coupling parts the spins, a valley that is named for a point may lie beside it.", "If the real crystal has a gap, even HSE06 may leave it too narrow or closed, since the structure was relaxed without one, which can move the bonds that set it.", "The undoped values hang on the overlap, and the coefficient above all on the assumption that electrons and holes have the same relaxation time. At 300, 600 and 900 K the two sets disagree even in its sign, so the bands alone don't settle it.", "The highest power factor is sought among the dopings of 10¹⁷ to 10²¹ per cm³ that give the coefficient the carriers' own sign, and leave the Fermi level within 0.5 eV of the overlap. At 300, 600 and 900 K it is still rising at one of those limits. At 300, 600 and 900 K its coefficient is under 100 μV/K in size, so the carriers' own conduction of heat would leave a poor thermoelectric.", "The remaining notes are on the crystal's structure and ground state.", "Learned potentials relaxed some other structures of this formula and put them higher, and DFT didn't calculate them, so one may still be lower."]}, "run_times": {"this_property": ["VASP, r²SCAN single point, 2 runs (6 atoms): 38 s (48 k-points, light settings) and 2.2 min (486 k-points) on 4 vCPUs (AMD EPYC).", "VASP, r²SCAN single point with band energies (6 atoms, 486 k-points, bands at 413 k-points): 5.8 min on 16 vCPUs (AMD EPYC).", "VASP, r²SCAN+SOC single point with band energies, 4 runs (6 atoms, 600 k-points): from 18 min (bands at 48 k-points) to 52 min (bands at 206 k-points) on 16 vCPUs (AMD EPYC), summing to 2.5 h.", "BoltzTraP2, band interpolation and Boltzmann transport (6 atoms, 20 bands, 703 irreducible k-points): 59 s on 4 vCPUs (Intel Xeon).", "BoltzTraP2, band interpolation and search for valleys (6 atoms, 20 bands, 703 irreducible k-points): 45 s on 4 vCPUs (Intel Xeon).", "Together these used 42 vCPU-hours."]}}